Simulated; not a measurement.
{"formula": "Ba2Pd3Si5", "space_group": "Ibam", "property": "optical response and colour of a metal", "method": {"name": "r²SCAN", "program": "dft", "known_error": "In our tests on 21 metals, its reflectance near 633 nm missed the measured one by 4 percentage points in the median, but by 19 to 28 in copper, TiN and AuAl₂, and in an earlier test by 38 in VN."}, "notes": ["The spectrum is that of independent particles, without local fields or spin–orbit coupling. The free electrons' damping isn't calculated, but taken as 0.1 eV. The transitions between bands are smeared by 0.1 eV, and their lifetimes, which would smooth peaks and dips, are left out.", "A reflectance is a flat surface's at normal incidence, and the colour is that of its mirror reflection in daylight. They and ε are means over polarisations. The film is free-standing and has that mean ε, and the sunlight is AM1.5G. The sphere is far smaller than the wavelength, and a value for a range is a mean over photon energy.", "The lowest plasmon is taken as the first energy at which ε₁ rises through zero with an ε₂ under 2, or under 5 if that zero is sharp. The strongest peak of energy loss can lie far higher. Over 8 eV ε₁ often grazes zero, so the plasmon can be many eV wide, and another zero could have counted. Its energy hasn't been tested against measurement."], "structure": {"cell": {"a": 10.553, "b": 12.402, "c": 6.073}, "sites": [["Ba", "8j", 0.2408, 0.3739, 0], ["Pd", "4a", 0, 0, 0.25], ["Pd", "8j", 0.1076, 0.6319, 0], ["Si", "4b", 0.5, 0, 0.25], ["Si", "8g", 0, 0.2383, 0.25], ["Si", "8j", 0.126, 0.1215, 0]], "relaxed_in": "r²SCAN", "starting_structure": "a calculated one from the Alexandria database"}, "values": {"unscreened_plasma_energy_of_free_electrons_eV": 3.06, "least_unscreened_plasma_energy_over_polarisations_eV": 2.9, "polarisation_of_plasmon_and_onset": "along b", "lowest_plasmon_eV": 12.67, "interband_onset_eV": null, "reflectance_percent": {"450 nm": 42, "550 nm": 47, "633 nm": 51, "650 nm": 52}, "permittivity_at_633_nm": {"ε1": -3.2, "ε2": 13}, "interband_ε2": {"0.5 eV": 98, "0.75 eV": 48, "1 eV": 26, "1.25 eV": 23, "1.5 eV": 16, "2 eV": 12, "3 eV": 9.0, "5 eV": 7.1}, "plasmonic_quality_−ε1/ε2_at_633_nm": 0.25, "colour_CIELAB": {"L*": 75, "a*": 0, "b*": 7, "C*": 7}, "sunlight_absorbed_by_an_opaque_piece_percent": 43, "daylight_through_a_10_nm_film_percent": 37, "width_of_hyperbolic_range_eV": 0.0, "absorption_of_a_small_sphere_in_water_um2_per_um3": {"400 to 700 nm": 22, "700 to 1350 nm": 7.4}, "mean_interband_ε2_from_800_to_2500_nm": 36}, "ground_state": {"method": "r²SCAN", "program": "dft", "energy_above_hull_meV_per_atom": 61, "magnetic_order": "none"}, "notes_on_the_results": {"notes": ["The free electrons' plasma energy is 3.06 eV (2.9 along a, 3.2 along b and 3.0 along c). The plasmon is given for light polarised along b, where the crystal conducts best. That polarisation's ε₁ first rises through zero at 3.08 eV, but with an ε₂ of 7.6 that is too damped to count as a plasmon. The lowest zero that is sharp, or has little loss, is the plasmon at 12.67 eV.", "For light polarised along b, the ε₂ of the transitions between bands is already over 1 at 0.3 eV, the lowest energy that is looked at, so no onset is given. A clear window, in which it stays under 1 just above the plasmon, is looked for only where the plasmon lies under 5 eV.", "At 633 nm, by axis, ε is 3.2 + 9.6i along a, −6.1 + 12i along b and −6.6 + 16i along c. Depending on the polarisation, it reflects 37% along a, 58% along b and 60% along c, a contrast of 23 points.", "The absorption of a small sphere of it in water has no strong, clear peak between 0.5 and 5 eV, but rises to 62 μm² per μm³ by 5 eV. The sphere's plasmon needs ε₁ near −3.5 and a small ε₂.", "From 1.59 eV to 4.46 eV, ε₁ is negative for one polarisation and positive for another, and that is the widest of several such stretches. But to count as hyperbolic it has to be larger in size than ε₂ in both, and no such range is 0.05 eV wide. Within that stretch it comes nearest at 2.09 eV, where ε is 3.9 + 8.9i along a, −5.0 + 12i along b and −5.7 + 14i along c."]}, "run_times": {"this_property": ["r²SCAN single point with independent-particle optics (20 atoms, 144 k-points, 259 bands, k·p interpolation between the k-points): 80 s on 16 vCPUs (AMD EPYC)."]}}